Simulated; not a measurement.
{"formula": "SrCa", "space_group": "P4/nmm", "property": "orbital make-up of the electronic states", "method": {"name": "r²SCAN, with Löwdin's projections of the states", "program": "our DFT code", "known_error": "In our tests on 61 crystals, our DFT code and VASP agreed within 0.05 eV on a centre and 1 point on a share nine times in ten, but another choice of orbitals often changes a share by 10 to 60% of itself, and typically moves a centre by 0.1 eV, or by 0.3 for an early metal's d and 0.7 for a metal's p."}, "notes": ["Our DFT code projects the states on free atoms' orbitals, made orthogonal by Löwdin's method, and our own script averages over energy, so counts and shares are approximate.", "Densities of states are of both spins, and are converged to about 5%, except beside narrow peaks and in dips. Those at the Fermi level are averaged over about 0.1 eV, so beside a steep edge they take in its tail.", "The rest of the states lies in shells that aren't named, such as most elements' outer s, or in no orbital, as between the atoms. Most metals' empty p shells aren't projected on, so their neighbours' counts and shares take in part of that weight.", "The empty d shells of Sr and Ca are projected on for the shares, and not for the counts.", "The d shells of Sr and Ca are wide enough to take in part of the neighbours' states, so their weight at the Fermi level can be too high."], "caution": "The crystal's structure or ground state is in some doubt; see the notes after the results.", "structure": {"origin_choice": 2, "cell": {"a": 4.183, "c": 11.364}, "sites": [["Sr", "2c", 0.25, 0.25, 0.1394], ["Ca", "2c", 0.25, 0.25, 0.6106]], "relaxed_in": "r²SCAN", "starting_structure": "a calculated one from the Alexandria database"}, "values": {"states_at_the_fermi_level_per_eV_per_atom": 0.88, "mean_states_per_eV_per_atom_in_ranges_from_the_fermi_level": {"−1.5 to 0 eV": 0.81, "−0.3 to 0 eV": 0.91, "0 to 0.3 eV": 1.29, "0 to 1.5 eV": 1.75}, "shares_at_the_fermi_level_percent": {"Sr 4d": 43, "Ca 3d": 28, "the rest": 29}, "states_at_the_fermi_level_per_eV_per_atom_of_its_element": {"Sr 4d": 0.76, "Ca 3d": 0.49}}, "ground_state": {"method": "r²SCAN", "program": "our DFT code", "energy_above_hull_meV_per_atom": 23, "magnetic_order": "ferromagnetic", "kind_of_order_is_decided_in_this_method": false}, "notes_on_the_results": {"notes": ["This analysis names no shell of its elements.", "Within 1.5 eV of the Fermi level the density of states, per eV and atom and averaged over about 0.1 eV, is highest (2.28) at +1.05 eV. Within 1.5 eV of the Fermi level it is lowest (0.58) at −1.30 eV.", "The remaining notes are on the crystal's structure and ground state.", "The magnetic order is undecided, since the lowest states are too close to rank with confidence. DFT often gives a metal weak moments that the real one lacks, so this one's may not be real."]}, "run_times": {"this_property": ["Our DFT code, r²SCAN single point with density of states, 2 runs (4 atoms, 1,536-point k-mesh for the density of states, spin-polarised): 21 s (243 k-points) and 36 s (845 k-points) on 16 vCPUs (AMD EPYC)."]}}